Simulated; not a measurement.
{"material": "amorphous Si₀.₆Ca₀.₄O₁.₆ on monolayer MoS₂", "family": "amorphous insulators on monolayer channels", "design": {"channel": "MoS2", "host": "Si", "guest": "Ca", "share": 0.4, "nitrogen": 0}, "what": "one periodic stack of amorphous Si₀.₆Ca₀.₄O₁.₆ and monolayer MoS₂, with two interfaces", "formula": "Ca20Mo12H8O84S24Si30", "method": "A stack is periodic, with one perfect trigonal prismatic sheet of 12 formula units between the two faces of a film of the insulator. The film was melted and quenched alone by the learned potential PET-MAD, with every mass set to 25 u, and four hydrogens on each face, which extra anions balance (two H₂O in an oxide). Restraints kept it within 21 Å, the anions apart, and each hydrogen on an anion near its face. That potential, with D3's dispersion, laid the sheet on the film and set the stack's height. Then r²SCAN+rVV10 relaxed its atoms for up to about eight steps at Γ, and r²SCAN at one other k-point lined up the sheet and the film's middle by the potentials at their atoms. The insulator's edges are medians over 6 cells of the glass alone, which PET-MAD quenched and r²SCAN relaxed. They are from PBE0 with 1/ε∞ of exact exchange, in one snapshot of PET-MAD's zero-point and 300 K vibrations. The sheet is cut from the 2H crystal, as r²SCAN+rVV10 relaxes that. Its edges are the free sheet's in HSE06, each moved as spin–orbit coupling moves r²SCAN's. The code is our DFT code, but for the crystal, the spin–orbit shifts and the glass's ε∞, which are VASP's.", "check_against_measurements": {"summary": "This method failed its check, against 20 barriers for holes by photoemission on MoS₂ and WS₂ of one or more layers. A change of insulator was 1.31 eV off (root mean square), where 0.5 was allowed and predicting no change gives 1.28. The values were 1.0 eV off, and the worst, one each of TiO₂ and ZnO, 2.5 eV. Three changes of channel on silica were 0.95 eV off, against 0.57. Six conduction edges by internal photoemission were from 0.4 eV too low to 1.4 eV too high. These figures are from before hydrogen was tethered to the anions in the melt. The channel's gap, which the barrier for electrons subtracts, is unchecked, as are the density, the permittivity and the bonds.", "properties": {}}, "caveats": ["The barriers rest on the dipoles of the film's faces, which the potential and the assumed amount of hydrogen set, and the standard errors leave that out. The potential feels no long-range field, and nothing keeps a film unpolarised. So a stack's barriers are for the film's middle, between faces whose own can differ by 2 eV. An insulator that is grown on a sheet may meet it quite differently, and its screening of the sheet's gap isn't included.", "A stack has a gap if r²SCAN gives it over 0.3 eV at its one k-point. The others are averaged in, and the mean is unsound if they are the majority.", "By our own rule, a cell is partly crystallised if its cations' strongest Bragg peak is over half a perfect crystal's. Glassy ones have 0.15 to 0.4 of it, and some lie between.", "The hybrid's gaps of these glasses can miss those of real films by about 2 eV either way. Silica's is 9.9 eV against a measured 8.9 (Afanas'ev and Stesmans, 2000).", "The quick quench leaves defects in some films, such as molecules of water, or silicon with under four anions."], "against_photoemission": "This very pair wasn't compared. In the check's SiO₂ on monolayer MoS₂, the insulator's conduction edge over the channel's valence edge is 1.41 eV above one group's measured value. In the check's SiO₂ on multilayer MoS₂, the insulator's conduction edge over the channel's valence edge is 0.97 eV above one group's measured value. This design may miss by another amount.", "this_stack": {"electron_barrier_ev": 3.158, "hole_barrier_ev": 2.638, "r2scan_gap_at_one_k_point_ev": 1.382}, "mean_of_all_stacks": {"electron_barrier_ev": 3.211, "hole_barrier_ev": 2.586, "percent_with_a_gap": 100.0}, "partly_crystallised": false, "strongest_bragg_peak_of_the_cations": 0.199, "closest_pair_across_without_hydrogen": {"atoms": "S–O", "angstrom": 3.16}, "hydrogens_on_no_anion": 0, "oxygens_with_two_or_more_hydrogens": 0, "silicons_with_under_four_anions": 0, "quench_ps": 15.3, "structure_from_learned_potential": {"lattice_angstrom": [[11.0, 0.0, 0.0], [-5.5, 9.526, 0.0], [0.0, 0.0, 27.986]], "sites_fractional": [["Mo", 0.1872, 0.6801, 0.0537], ["S", 0.8545, 0.3469, 0.9976], ["S", 0.8567, 0.3494, 0.1086], ["Mo", 0.3546, 0.0149, 0.0543], ["S", 0.0225, 0.6808, 0.9975], ["S", 0.0198, 0.6802, 0.1088], ["Mo", 0.1875, 0.1804, 0.053], ["S", 0.8546, 0.8478, 0.9977], ["S", 0.8543, 0.847, 0.1085], ["Mo", 0.3544, 0.5146, 0.0528], ["S", 0.0206, 0.1804, 0.9976], ["S", 0.0215, 0.1815, 0.1087], ["Mo", 0.5232, 0.8477, 0.0542], ["S", 0.1876, 0.515, 0.9975], ["S", 0.1877, 0.5134, 0.1087], ["Mo", 0.522, 0.3476, 0.0529], ["S", 0.189, 0.0134, 0.9979], ["S", 0.1867, 0.0142, 0.109], ["Mo", 0.6878, 0.6806, 0.0529], ["S", 0.3547, 0.3474, 0.9973], ["S", 0.3555, 0.3484, 0.108], ["Mo", 0.8549, 0.0143, 0.0534], ["S", 0.5212, 0.6821, 0.9977], ["S", 0.522, 0.6794, 0.1088], ["Mo", 0.6887, 0.1811, 0.0538], ["S", 0.357, 0.8496, 0.0002], ["S", 0.3552, 0.8476, 0.1093], ["Mo", 0.8553, 0.5143, 0.0529], ["S", 0.5211, 0.1788, 0.9985], ["S", 0.5212, 0.1822, 0.1091], ["Mo", 0.0211, 0.8465, 0.0531], ["S", 0.689, 0.5147, 0.9977], ["S", 0.6885, 0.5145, 0.1083], ["Mo", 0.0215, 0.3477, 0.0529], ["S", 0.688, 0.014, 0.9983], ["S", 0.6897, 0.0149, 0.1096], ["Ca", 0.0032, 0.4681, 0.624], ["O", 0.3719, 0.9822, 0.6284], ["Si", 0.1754, 0.7744, 0.2675], ["Si", 0.9457, 0.1313, 0.5675], ["O", 0.081, 0.6484, 0.4216], ["Si", 0.6667, 0.8985, 0.4056], ["O", 0.7455, 0.1306, 0.6798], ["Ca", 0.1995, 0.2894, 0.4641], ["O", 0.3903, 0.5019, 0.6343], ["Ca", 0.5113, 0.9191, 0.6736], ["Ca", 0.5195, 0.0673, 0.7857], ["O", 0.1763, 0.7852, 0.2097], ["O", 0.0388, 0.3568, 0.467], ["O", 0.7324, 0.7356, 0.8631], ["O", 0.4066, 0.6547, 0.754], ["Si", 0.6219, 0.323, 0.2416], ["O", 0.0856, 0.2012, 0.284], ["O", 0.2386, 0.0105, 0.8076], ["Si", 0.9735, 0.9609, 0.4039], ["Ca", 0.9112, 0.3798, 0.4054], ["O", 0.4986, 0.5717, 0.3577], ["O", 0.3723, 0.6631, 0.2098], ["O", 0.1174, 0.1104, 0.6989], ["Si", 0.657, 0.9156, 0.2899], ["O", 0.1455, 0.4609, 0.7732], ["O", 0.5715, 0.7419, 0.4286], ["O", 0.1094, 0.0677, 0.4327], ["O", 0.7396, 0.2685, 0.8425], ["Ca", 0.5847, 0.2997, 0.4996], ["Ca", 0.2226, 0.6936, 0.7297], ["O", 0.9483, 0.7996, 0.4044], ["O", 0.6519, 0.8927, 0.3483], ["O", 0.79, 0.3117, 0.491], ["Ca", 0.3207, 0.2242, 0.8476], ["Si", 0.2393, 0.1637, 0.5561], ["O", 0.0384, 0.7905, 0.4899], ["Si", 0.7176, 0.4756, 0.6317], ["O", 0.3966, 0.4732, 0.4434], ["O", 0.1948, 0.7454, 0.8115], ["O", 0.2006, 0.7683, 0.5682], ["O", 0.8586, 0.5721, 0.6013], ["O", 0.7347, 0.6848, 0.7753], ["Si", 0.765, 0.2891, 0.6909], ["Ca", 0.9081, 0.3637, 0.7853], ["O", 0.9826, 0.1361, 0.6235], ["O", 0.9895, 0.8953, 0.6384], ["O", 0.715, 0.5468, 0.6812], ["O", 0.3172, 0.4692, 0.2777], ["Ca", 0.5653, 0.4326, 0.7461], ["Si", 0.1926, 0.6388, 0.5366], ["O", 0.4245, 0.3089, 0.6853], ["O", 0.7818, 0.4458, 0.2597], ["Ca", 0.5881, 0.7864, 0.8028], ["O", 0.4819, 0.7704, 0.6072], ["O", 0.3794, 0.9327, 0.7262], ["Si", 0.4322, 0.5924, 0.4053], ["O", 0.6893, 0.2449, 0.2086], ["O", 0.9776, 0.7842, 0.8275], ["O", 0.6768, 0.2786, 0.7374], ["O", 0.3071, 0.6329, 0.3979], ["O", 0.5222, 0.2832, 0.8093], ["O", 0.0131, 0.7098, 0.2834], ["O", 0.6096, 0.9965, 0.4286], ["Si", 0.4828, 0.0252, 0.4119], ["O", 0.3418, 0.2275, 0.511], ["O", 0.1077, 0.1903, 0.8404], ["O", 0.6418, 0.9489, 0.7476], ["O", 0.3288, 0.8801, 0.4215], ["O", 0.9285, 0.2268, 0.3495], ["O", 0.218, 0.6563, 0.284], ["O", 0.8205, 0.0445, 0.2812], ["O", 0.4688, 0.8864, 0.8381], ["O", 0.4916, 0.051, 0.3554], ["Si", 0.6543, 0.3485, 0.8455], ["Si", 0.9922, 0.0301, 0.6622], ["O", 0.5564, 0.9804, 0.275], ["O", 0.5638, 0.3389, 0.895], ["O", 0.0264, 0.528, 0.5306], ["O", 0.2094, 0.0006, 0.5608], ["Ca", 0.2515, 0.0035, 0.4735], ["O", 0.2947, 0.2439, 0.6051], ["Si", 0.3472, 0.6175, 0.6183], ["Si", 0.7883, 0.0546, 0.7237], ["Si", 0.3205, 0.9404, 0.5756], ["O", 0.768, 0.518, 0.8347], ["Si", 0.4606, 0.0376, 0.2991], ["O", 0.2936, 0.9269, 0.2896], ["O", 0.5681, 0.4246, 0.6022], ["Ca", 0.9807, 0.7842, 0.5698], ["O", 0.2552, 0.751, 0.9019], ["Ca", 0.7031, 0.6235, 0.3947], ["O", 0.232, 0.6183, 0.6535], ["O", 0.977, 0.0024, 0.3478], ["Si", 0.9679, 0.6952, 0.4441], ["O", 0.8245, 0.9463, 0.4232], ["Si", 0.1282, 0.849, 0.7968], ["Si", 0.3174, 0.7551, 0.8485], ["O", 0.1198, 0.416, 0.2311], ["Si", 0.4226, 0.3734, 0.6348], ["Si", 0.2477, 0.7106, 0.4309], ["Ca", 0.1279, 0.2417, 0.7616], ["Si", 0.1968, 0.3226, 0.2506], ["Si", 0.9441, 0.3621, 0.5099], ["O", 0.7192, 0.3267, 0.6394], ["O", 0.8067, 0.9994, 0.5492], ["Si", 0.8709, 0.567, 0.3027], ["O", 0.6088, 0.778, 0.2601], ["Ca", 0.5638, 0.5672, 0.2818], ["O", 0.9, 0.1669, 0.759], ["O", 0.2596, 0.56, 0.566], ["Si", 0.3077, 0.5283, 0.7901], ["Si", 0.9522, 0.1161, 0.3201], ["Si", 0.8092, 0.6804, 0.8241], ["O", 0.0899, 0.151, 0.5396], ["O", 0.3533, 0.409, 0.7932], ["O", 0.4794, 0.1455, 0.4413], ["O", 0.8441, 0.9604, 0.6945], ["O", 0.9282, 0.407, 0.6982], ["O", 0.9153, 0.4738, 0.3343], ["O", 0.7608, 0.6078, 0.3223], ["O", 0.5214, 0.1974, 0.2801], ["O", 0.3287, 0.6114, 0.8422], ["Ca", 0.5799, 0.8943, 0.5394], ["Si", 0.2612, 0.5667, 0.25], ["Ca", 0.2843, 0.0459, 0.6935], ["O", 0.9487, 0.2817, 0.5594], ["O", 0.5375, 0.3963, 0.2252], ["O", 0.8177, 0.5543, 0.4437], ["O", 0.2665, 0.2676, 0.2132], ["Ca", 0.8738, 0.7552, 0.7078], ["O", 0.0808, 0.8067, 0.7413], ["O", 0.2779, 0.6956, 0.4869], ["O", 0.4341, 0.988, 0.5335], ["Ca", 0.8924, 0.3154, 0.2758], ["H", 0.3727, 0.3142, 0.2146], ["H", 0.2606, 0.8037, 0.193], ["H", 0.6268, 0.154, 0.1952], ["H", 0.4693, 0.7212, 0.2234], ["H", 0.6119, 0.3777, 0.9246], ["H", 0.0196, 0.1127, 0.8503], ["H", 0.3155, 0.8321, 0.9207], ["H", 0.767, 0.7575, 0.8953]]}, "structure_after_r2scan": {"lattice_angstrom": [[11.0, 0.0, 0.0], [-5.5, 9.526, 0.0], [0.0, 0.0, 27.986]], "sites_fractional": [["Mo", 0.2131, 0.6906, 0.0552], ["S", 0.88, 0.3572, 0.9992], ["S", 0.8816, 0.3586, 0.1108], ["Mo", 0.3797, 0.0249, 0.0552], ["S", 0.0473, 0.6911, 0.9991], ["S", 0.0461, 0.6904, 0.1108], ["Mo", 0.2139, 0.1915, 0.0549], ["S", 0.8805, 0.8582, 0.9993], ["S", 0.8806, 0.8575, 0.1109], ["Mo", 0.3806, 0.525, 0.0549], ["S", 0.0469, 0.191, 0.9992], ["S", 0.0478, 0.192, 0.1109], ["Mo", 0.5482, 0.8581, 0.0558], ["S", 0.2138, 0.5249, 0.999], ["S", 0.2135, 0.5239, 0.1107], ["Mo", 0.5471, 0.358, 0.0548], ["S", 0.2137, 0.0245, 0.9991], ["S", 0.2132, 0.0249, 0.1109], ["Mo", 0.7139, 0.6913, 0.055], ["S", 0.3803, 0.3581, 0.9989], ["S", 0.3811, 0.3585, 0.1104], ["Mo", 0.8807, 0.0249, 0.0553], ["S", 0.5475, 0.6923, 0.9993], ["S", 0.5477, 0.6905, 0.1111], ["Mo", 0.7139, 0.1911, 0.0554], ["S", 0.3818, 0.8584, 0.0004], ["S", 0.3801, 0.8584, 0.111], ["Mo", 0.8808, 0.5245, 0.0549], ["S", 0.5472, 0.1903, 0.9996], ["S", 0.5457, 0.1912, 0.1107], ["Mo", 0.0471, 0.8576, 0.055], ["S", 0.7143, 0.5248, 0.9991], ["S", 0.714, 0.5244, 0.1107], ["Mo", 0.0474, 0.358, 0.0548], ["S", 0.7139, 0.0246, 0.9997], ["S", 0.7146, 0.0252, 0.1116], ["Ca", 0.9937, 0.4559, 0.6241], ["O", 0.3563, 0.9785, 0.631], ["Si", 0.1821, 0.8, 0.2702], ["Si", 0.9304, 0.1264, 0.5667], ["O", 0.0902, 0.6645, 0.4158], ["Si", 0.6655, 0.9031, 0.4062], ["O", 0.7346, 0.1138, 0.6789], ["Ca", 0.1877, 0.2942, 0.4659], ["O", 0.3975, 0.5029, 0.6306], ["Ca", 0.5016, 0.9132, 0.6718], ["Ca", 0.5146, 0.0482, 0.7854], ["O", 0.1917, 0.8239, 0.2127], ["O", 0.0215, 0.3578, 0.4669], ["O", 0.7181, 0.7065, 0.8604], ["O", 0.3955, 0.6291, 0.7532], ["Si", 0.6247, 0.3381, 0.2431], ["O", 0.0746, 0.2298, 0.2844], ["O", 0.2171, 0.9946, 0.798], ["Si", 0.9731, 0.9717, 0.4019], ["Ca", 0.9027, 0.3948, 0.4055], ["O", 0.4962, 0.5694, 0.3588], ["O", 0.3756, 0.6841, 0.2085], ["O", 0.0986, 0.0843, 0.6961], ["Si", 0.6522, 0.9268, 0.291], ["O", 0.1331, 0.4382, 0.7713], ["O", 0.5758, 0.7444, 0.4282], ["O", 0.1085, 0.0779, 0.431], ["O", 0.7273, 0.2439, 0.8399], ["Ca", 0.5601, 0.2548, 0.5196], ["Ca", 0.2146, 0.6716, 0.7275], ["O", 0.9489, 0.8109, 0.4018], ["O", 0.6463, 0.8999, 0.3491], ["O", 0.778, 0.3198, 0.4993], ["Ca", 0.3037, 0.1995, 0.8454], ["Si", 0.2201, 0.1562, 0.5564], ["O", 0.0399, 0.794, 0.4868], ["Si", 0.7021, 0.4535, 0.6301], ["O", 0.3741, 0.4827, 0.444], ["O", 0.1826, 0.7308, 0.8095], ["O", 0.2057, 0.7715, 0.5663], ["O", 0.8437, 0.554, 0.6006], ["O", 0.719, 0.6619, 0.7719], ["Si", 0.7523, 0.2712, 0.6897], ["Ca", 0.8989, 0.3473, 0.7836], ["O", 0.9631, 0.1198, 0.6227], ["O", 0.9646, 0.874, 0.6331], ["O", 0.6942, 0.5221, 0.6794], ["O", 0.3187, 0.4907, 0.2774], ["Ca", 0.5494, 0.4111, 0.7456], ["Si", 0.195, 0.6412, 0.5346], ["O", 0.4045, 0.2961, 0.685], ["O", 0.7853, 0.4655, 0.2586], ["Ca", 0.5753, 0.7647, 0.8008], ["O", 0.4752, 0.7693, 0.6063], ["O", 0.3676, 0.9085, 0.7271], ["Si", 0.43, 0.6, 0.4047], ["O", 0.6921, 0.2558, 0.212], ["O", 0.9636, 0.7648, 0.8227], ["O", 0.6597, 0.2579, 0.7353], ["O", 0.3216, 0.6596, 0.3933], ["O", 0.5079, 0.2592, 0.8098], ["O", 0.0174, 0.7298, 0.2838], ["O", 0.6056, 0.9965, 0.4314], ["Si", 0.4879, 0.039, 0.415], ["O", 0.3252, 0.2232, 0.5122], ["O", 0.0932, 0.1706, 0.8411], ["O", 0.6309, 0.9328, 0.7474], ["O", 0.331, 0.8957, 0.4209], ["O", 0.9141, 0.2349, 0.3513], ["O", 0.2259, 0.681, 0.2837], ["O", 0.8143, 0.0558, 0.2818], ["O", 0.4563, 0.865, 0.837], ["O", 0.5071, 0.0773, 0.359], ["Si", 0.6452, 0.3274, 0.8436], ["Si", 0.9732, 0.0089, 0.6591], ["O", 0.5501, 0.9908, 0.2773], ["O", 0.5689, 0.3307, 0.8947], ["O", 0.0274, 0.5331, 0.5319], ["O", 0.1976, 0.9955, 0.5611], ["Ca", 0.2447, 0.0118, 0.4718], ["O", 0.2716, 0.2407, 0.6048], ["Si", 0.3453, 0.6119, 0.6152], ["Si", 0.7764, 0.0361, 0.7224], ["Si", 0.313, 0.9434, 0.5773], ["O", 0.76, 0.4945, 0.8282], ["Si", 0.4647, 0.0568, 0.3033], ["O", 0.2957, 0.948, 0.2966], ["O", 0.5501, 0.3938, 0.6006], ["Ca", 0.9746, 0.764, 0.567], ["O", 0.2391, 0.7382, 0.8997], ["Ca", 0.6995, 0.6206, 0.3958], ["O", 0.2232, 0.6022, 0.6497], ["O", 0.9784, 0.0199, 0.3463], ["Si", 0.9751, 0.7058, 0.4391], ["O", 0.8254, 0.9566, 0.4222], ["Si", 0.1128, 0.8286, 0.7915], ["Si", 0.3025, 0.7364, 0.8469], ["O", 0.1242, 0.441, 0.2297], ["Si", 0.4084, 0.3608, 0.634], ["Si", 0.2541, 0.7259, 0.4278], ["Ca", 0.1147, 0.2145, 0.7609], ["Si", 0.1949, 0.3443, 0.2512], ["Si", 0.9349, 0.3657, 0.512], ["O", 0.7074, 0.3063, 0.6374], ["O", 0.7879, 0.0045, 0.5463], ["Si", 0.8751, 0.5852, 0.3022], ["O", 0.6057, 0.7903, 0.2604], ["Ca", 0.5646, 0.58, 0.2823], ["O", 0.8906, 0.1499, 0.7568], ["O", 0.2678, 0.563, 0.5609], ["Si", 0.2939, 0.5047, 0.7895], ["Si", 0.9445, 0.1308, 0.3209], ["Si", 0.7963, 0.6569, 0.8199], ["O", 0.0701, 0.1385, 0.5384], ["O", 0.3386, 0.3846, 0.7938], ["O", 0.4821, 0.153, 0.4471], ["O", 0.827, 0.9388, 0.6925], ["O", 0.9143, 0.3918, 0.6978], ["O", 0.9196, 0.4899, 0.3325], ["O", 0.7629, 0.6228, 0.3223], ["O", 0.5269, 0.2159, 0.2831], ["O", 0.3112, 0.591, 0.8408], ["Ca", 0.565, 0.888, 0.5371], ["Si", 0.2656, 0.59, 0.2492], ["Ca", 0.268, 0.0245, 0.6998], ["O", 0.9487, 0.2848, 0.5604], ["O", 0.5363, 0.4068, 0.2259], ["O", 0.8318, 0.5593, 0.437], ["O", 0.2623, 0.2807, 0.2163], ["Ca", 0.8562, 0.7326, 0.7032], ["O", 0.0653, 0.7796, 0.7363], ["O", 0.2768, 0.7025, 0.4841], ["O", 0.4374, 0.0059, 0.5381], ["Ca", 0.8948, 0.3321, 0.2751], ["H", 0.3681, 0.3254, 0.2166], ["H", 0.2758, 0.8387, 0.1967], ["H", 0.6294, 0.1599, 0.2028], ["H", 0.4725, 0.7407, 0.2224], ["H", 0.6253, 0.3715, 0.9228], ["H", 0.0017, 0.1086, 0.8537], ["H", 0.3099, 0.7853, 0.9238], ["H", 0.7583, 0.7345, 0.8917]]}, "definitions": "The barrier for holes is the channel's valence edge less the insulator's, and that for electrons is the insulator's conduction edge less the channel's. By our own rule, the glass's valence edge passes over one filled level for every 20 anions, which in oxides usually puts it 0.2 to 0.7 eV under the highest, and with nitrogen can put it further. Its conduction edge passes over up to as many empty levels that are spread over fewer than ten atoms.", "run_times": ["r²SCAN and HSE06 on the channel in our DFT code, 2 runs (3 to 12 atoms): 8 to 30 s each on 16 vCPUs (AMD EPYC, Intel Xeon).", "melt, quench and vibrations of the glass with PET-MAD, 6 runs (117 atoms): 1,856 to 2,880 s each on 4 vCPUs (AMD EPYC).", "r²SCAN relaxation of the glass in our DFT code, 6 runs (117 atoms): 149 to 402 s each on 16 vCPUs (AMD EPYC).", "levels of the glass in our DFT code, once with HSE06 and twice with dielectric-dependent PBE0, 6 runs (117 atoms): 276 to 575 s each on 16 vCPUs (AMD EPYC).", "melt and quench of the film with PET-MAD, 16 runs (142 atoms): 2,393 to 6,678 s each on 4 vCPUs (AMD EPYC).", "relaxation of the sheet on the film with PET-MAD and D3, 16 runs (178 atoms): 488 to 1,239 s each on 4 vCPUs (AMD EPYC).", "r²SCAN+rVV10 relaxation of the stack in our DFT code, 16 runs (178 atoms): 70 to 119 s each on 16 vCPUs (AMD EPYC, Intel Xeon)."]}